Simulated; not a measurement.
{"formula": "Ra2YbPuO6", "space_group": "Fm-3m", "property": "magnetic ground state among collinear orders", "method": {"name": "r²SCAN+U (U = 1 eV on Pu)", "program": "dft", "known_error": "Our tests don't give its error for the magnetic order of a compound of Np or Pu, and it can choose the wrong order, or give one to a crystal that really has none."}, "notes": ["The moments are spins alone, and a site's is that within a sphere whose radius is about 0.4 of its atom's shortest bond.", "Nearly all the compounds of Ra from which the hull is built are copies of like elements' compounds, so a missing competing phase is likelier than usual.", "r²SCAN binds trivalent Yb too weakly, by about 0.6 eV for each Yb atom beyond its usual error, and divalent YbCl₂ by 0.4, in our tests against measurement. It also puts Yb's filled 4f levels too high, which narrows the gap of a compound of divalent Yb or closes it.", "The moments on plutonium are the spins alone, without the orbital moment, which opposes the spin and is usually as large or larger. The real moments on plutonium, and their order, may be quite different, or they may vanish.", "Beside the open 4f shell of trivalent Ce, Eu or Yb, the gap in r²SCAN+U usually opens at the 4f levels, and was 4 to 8 times too narrow in our tests on five oxides."], "caution": "Some of these results are doubtful; see the notes after them.", "structure": {"cell": {"a": 8.717}, "sites": [["Ra", "8c", 0.25, 0.25, 0.25], ["Yb", "4a", 0, 0, 0], ["Pu", "4b", 0.5, 0.5, 0.5], ["O", "24e", 0.2543, 0, 0]], "relaxed_in": "r²SCAN+U (U = 1 eV on Pu)", "starting_structure": "a guess, made by putting other elements into another crystal's structure, with its cell estimated from like compounds, by learned potentials and a fit to DFT's volumes"}, "values": {"magnetic_order": "antiferromagnetic", "net_moment_μB_per_formula_unit": 0.0, "site_moments_μB": {"Yb": [0.92, -0.92], "Pu": [2.77, -2.77], "O": [0.03, -0.03]}}, "ground_state": {"method": "r²SCAN+U", "program": "dft", "energy_above_hull_meV_per_atom": 0}, "notes_on_the_results": {"notes": ["By their coarse meshes of k-points, the list's energies can be several meV off.", "Pu spins are opposed in 2/3 of the Pu–Pu pairs at 6.16 Å and in none at 8.72 Å. Yb spins are opposed in 2/3 of the Yb–Yb pairs at 6.16 Å and in none at 8.72 Å. The spins form alternating (100) layers, 4.4 Å apart.", "This is the lowest state found from six collinear starts. The list's distances and energies, per Yb or Pu atom, are from rougher runs with fewer k-points, on the structure relaxed from parallel spins. The order that ends lowest has 2/3 of Pu–Pu at 6.16 Å and 1/3 of Pu–Yb at 4.36 Å opposed. With the two compared states relaxed and with the full k-points, this state lies 58 meV per Yb or Pu atom below the state that parallel spins led to. Some spins of a parallel start turned over by themselves, so there is no relaxed parallel state to compare with. The list leaves out the state without moments, which lies at +884. In the list, the state at +201 is a metal.", "The electrons with a U may settle in several states, and this is the lowest that a search found in this cell.", "Its bands and formation energy have no values with spin–orbit coupling, since the further runs for that didn't find the crystal's magnetic state again.", "The sizes of their spin moments in μB with the coupling, and in brackets without it, are: Yb 0.85 (0.87), Pu 2.58 (0.81)."]}}